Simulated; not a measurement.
{"material": "amorphous Ta₉₃Ti₇ oxide", "nominal_atomic_percent": {"O": 71.14, "Ta": 26.84, "Ti": 2.02}, "how_its_cells_were_made": "The learned potential PET-MAD-S 1.6 cooled 6 melts of about 97 atoms (starting temperature 4000 to 4500 K) at 89 to 99 K/ps, with its pressure corrected to DFT's, to 45% of their starting temperature, and then to 300 K in a few ps. VASP, in r²SCAN+rVV10 without spin, then relaxed each glass's atoms and volume at 0 K. Springs kept the hot anions from pairing. So fast a quench leaves more disorder than a real glass has, and the composition may really crystallise or unmix.", "cells": 6, "density": {"method": "The volume that VASP's r²SCAN+rVV10 gave after the learned potential's quench.", "known_error": "It was 4% from the measured density (root mean square) in 45 oxide glasses and dense films.", "g_per_cm3": 7.24}, "thermal_conductivity": {"method": "Calculated by the harmonic theory of Allen and Feldman, in r²SCAN+rVV10 without spin, by our plane-wave PAW DFT code. That relaxed each cell's atoms again at its volume, to 0.003 eV/Å, and found its force constants by perturbation theory, at 500 eV and Γ. They were interpolated to 4×4×4 wavevectors, with the long-ranged forces of the Born charges. A mode's diffusivity sums its couplings to the others by the heat flux, and we gave that sum's delta function a Gaussian's standard deviation of 1.1 to 1.2 meV, which is four spacings of the lower half of the modes. The modes have Bose–Einstein statistics, and the structure is frozen at every temperature. Anharmonicity, the long free paths of sound waves, any electrons' heat and a film's interfaces are left out.", "known_error": "It usually reads low, and it failed its check on films. For about 55 bulk oxide glasses at room temperature, it gave a median 0.8 of the measured value, and 0.65 to 1.1 for eight in ten. About a quarter of those were measured as diffusivities, which we multiplied by our own heat capacities. For 19 oxide and nitride films the median was 0.8 too, but that range was 0.5 to 1.6, and it predicted the changes between one laboratory's films no better than assuming none. In–Zn and In–Ga–Zn oxides read 0.45 to 0.75, and no oxide of Hf or Zr could be checked. Other temperatures are nearly unchecked, and the cold values can be much lower still, as Si₃N₄'s was at 100 K.", "numerical_tests": "In tests on three to fourteen oxide cells each, other k-points, a higher cutoff or HSE06 moved the value at 300 K by under 2%. Twice the atoms moved Al₂O₃'s by 2%, and SiO₂'s by −1 ± 8%. VASP's force constants, with our own sum, agreed within 3% in two cells.", "cautions": ["Some of these results are doubtful; see the notes after them."], "at_300_k_w_per_m_k": 0.675, "its_standard_error_over_the_cells": 0.02, "by_cell_at_300_k_w_per_m_k": {"1": 0.66, "2": 0.738, "3": 0.627, "4": 0.705, "5": 0.691, "6": 0.628}, "thermal_diffusivity_at_300_k_mm2_per_s": 0.309, "by_temperature_w_per_m_k": {"100 K": 0.358, "150 K": 0.478, "200 K": 0.565, "250 K": 0.628, "300 K": 0.675, "400 K": 0.737, "500 K": 0.773, "600 K": 0.796}, "notes_on_the_results": {"cautions": ["In cells 4, 5 and 6, some interpolated modes away from Γ are imaginary, and are left out."]}}, "minimum_thermal_conductivity": {"method": "Cahill and Pohl's formula, for comparison, with the speeds of sound from Voigt's averages of VASP's r²SCAN+rVV10 elastic constants. For those a learned potential proposed how the ions follow a strain.", "known_error": "For about 75 oxides and nitrides, the value at 300 K was a median 1.0 times the measured one, and 0.7 to 1.6 for eight in ten. Such cells' Young's moduli average about a fifth under the measured ones, so the speeds are probably a tenth low.", "longitudinal_and_transverse_speeds_km_per_s": [3.92, 2.21], "at_300_k_w_per_m_k": 0.75, "at_high_temperature_w_per_m_k": 0.8}, "thermodynamics": {"method": "Our harmonic sums over the same r²SCAN+rVV10 modes of our DFT code, at constant volume.", "known_error": "They weren't checked against measurements. They leave out anharmonicity, expansion, the glass transition and the configurational entropy.", "heat_capacity_j_per_g_k": {"100 K": 0.13, "150 K": 0.191, "200 K": 0.238, "250 K": 0.274, "300 K": 0.301, "400 K": 0.338, "500 K": 0.359, "600 K": 0.373}, "vibrational_entropy_at_300_k_j_per_k_and_mole_of_atoms": 20.2, "zero_point_energy_mev_per_atom": 72.1}, "vibrations": {"method": "Our sums over the same harmonic r²SCAN+rVV10 modes and Allen–Feldman diffusivities of our DFT code, with the cells pooled. A participation ratio is 1 where all atoms share a mode's energy equally.", "known_error": "They weren't checked against measurements. In four cells of various glasses, VASP's wavenumbers agreed within about 5 cm⁻¹ (root mean square). So small a cell describes the lowest band poorly, and overstates a localised mode's participation ratio.", "columns": ["per cent of the modes", "their mean diffusivity in mm²/s", "per cent of the conductivity at 300 K", "their mean participation ratio at Γ", "per cent of the infrared intensity at Γ, by the Born charges of every cell"], "by_wavenumber_per_cm": {"0 to 100": [11.1, 0.516, 24.9, 0.25, 0.8], "100 to 200": [17.3, 0.336, 24.5, 0.35, 4.7], "200 to 300": [16.0, 0.3, 18.7, 0.39, 12.8], "300 to 400": [13.7, 0.266, 12.8, 0.36, 13.4], "400 to 500": [12.5, 0.206, 7.8, 0.27, 10.7], "500 to 600": [7.7, 0.161, 3.2, 0.17, 14.1], "600 to 700": [8.9, 0.224, 4.1, 0.21, 28.7], "700 to 800": [4.0, 0.178, 1.2, 0.18, 9.2], "800 to 900": [3.8, 0.375, 1.8, 0.24, 3.0], "900 to 1000": [4.4, 0.22, 1.0, 0.15, 2.4], "1000 to 1100": [0.7, 0.072, 0.0, 0.09, 0.2]}}, "dielectric_response": {"method": "Perturbation theory in r²SCAN+rVV10 by our DFT code, on a shifted 2×2×2 mesh, with the ions' part from the harmonic modes at Γ. One soft mode can dominate that part in a cell, so these are medians over every cell.", "known_error": "These weren't themselves checked against measurements. In 356 oxide cells both constants were a median 2% above those of a method in VASP, whose static constant erred by about 25% against measured oxides. That one was 1.6 to 1.8 times too high for five of nine films with much La or Zr, and only 0.4 to 0.6 of the four highest measured constants, those of Nb₂O₅, SrTa₂O₆, LaLuO₃ and a bismuth borate.", "electronic_dielectric_constant": 4.38, "static_dielectric_constant": 21.2, "mean_born_charges_e": {"O": -2.52, "Ta": 6.28, "Ti": 5.13}}, "run_times": ["r²SCAN+rVV10 relaxation, perturbation theory with a field and Allen–Feldman sums in our DFT code, 6 runs (97 atoms): 534 to 611 s each on 16 vCPUs (AMD EPYC)."]}